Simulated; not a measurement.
{"fragment": "CH2CHCCCHCHC", "formula": "C7H5", "face": "Ir(100)", "about": "Part of a network of reactions for the thermal atomic layer deposition of Ir on itself. The slab was cut from the crystal at rev-vdW-DF2's lattice (a = 3.859 Å), and is 7.7 Å thick, with its lowest 60% of atoms held. In rev-vdW-DF2 its surface energy is 22% above that of the lowest face that was tried, (111). In rev-vdW-DF2's tests of this slab with Cl, CO and an adatom, a finer k-mesh than the energies' moved an energy of adsorption by up to 0.009 eV (0.5%), a wider cell (where the site was the same) by 0.02 eV (0.9%), and more held layers by 0.06 eV (3.3%), where the percentages are of those energies' mean size. This face is as it was cut. A real clean Ir(100) takes on a denser, nearly hexagonal top layer, which many adsorbates undo, and which wasn't calculated.", "method": "Plane-wave PAW DFT. rev-vdW-DF2 made the structures and vibrations, from starts that learned potentials proposed, and r²SCAN+rVV10, optB88-vdW and RPBE are single points on those structures. optB88-vdW is close kin to rev-vdW-DF2, so their agreement shows little, and RPBE has no dispersion, so it binds large fragments too weakly. A star marks what is adsorbed. Each fragment is alone in its cell on a clean face, where a film that grows is crowded and rough. Energies are electronic, with no zero-point energy unless they say so. The slab is Ir80, with its lowest 48 atoms held, in a cell of 1.19 nm² by 25 Å, with a dipole correction. Its k-mesh is 2×2 shifted for structures and 3×3 shifted for energies, which are extrapolated from a Gaussian smearing of 0.2 eV. Each energy had a search for lower electronic states. rev-vdW-DF2's also tested for a magnet, and the other methods have spin only where it found one. Free molecules and solids were relaxed in rev-vdW-DF2 too, in cells and meshes of their own, and each method has one cutoff for them and the slab. Atoms count as bonded within 1.22 times the sum of their covalent radii plus 0.1 Å, and hollows of different stacking aren't told apart. Wavenumbers are with the slab held still, so by the reduced mass the stretch of a bond to one of its atoms is too low, by up to about half where that atom is much the lighter.", "search": "The learned potential PET-MAD relaxed 112 starts, which were made by docking it at random sites. It then tried 96 changes to the lowest. Another learned potential relaxed 144 more starts. DFT relaxed 4 of the proposed structures.", "known_errors": ["Against 9 binding energies of H, O and small molecules on Ru, Rh and Ir, derived from measurements, the mean absolute error was 0.33 eV (29% of the mean size) in rev-vdW-DF2, 0.49 (43%) in r²SCAN+rVV10, 0.33 (29%) in optB88-vdW and 0.29 (25%) in RPBE. In rev-vdW-DF2, all of them were too strong. RPBE's error is mostly that of NH₃ and two alkanes, which it binds too weakly or not at all. In rev-vdW-DF2, 7 differences between them of over 0.2 eV (0.61 on average) were 25% off, and 100% had the right sign. So rev-vdW-DF2 missed our pass mark (0.2 eV and 25%, with differences under 50% off and 85% right in sign). Trends between faces are barely tested. No measured case had a halogen, a precursor or a large ligand, or was on Mo or a compound.", "A random 75 early fragments were searched again, about three times as hard and from another seed. In rev-vdW-DF2 that found a state over 0.1 eV lower (3% of a mean formation energy) in 6 of them, by at most 0.8 eV. The larger ones among them had had about 50 to 65 starts on PET-MAD, where later ones have 112."], "first_starts_that_became_something_else_on_PET-MAD": {"CH2CCCCHCHC* + H*": 2, "cyclo[CCCHCH2CCHCH]*": 2, "cyclo[C(CHCHC)CCHCH2]*": 2, "CCHCH2CCHCHC*": 2, "others": 11}, "formation_energy_eV": {"reaction": "7 CH4(g) → CH2CHCCCHCHC* + 11.5 H2(g)", "rev-vdW-DF2": 5.42, "r²SCAN+rVV10": 5.97, "optB88-vdW": 5.65, "RPBE": 8.0, "range": "2.58 eV, 41% of their mean size (0.55 eV without RPBE)", "signs": "agree"}, "in_rev-vdW-DF2": {"bonded": "C to 2 Ir (×3); C to 1 Ir (×3)", "bonds_to_the_slab_Å": {"C1–Ir(s)": [1.9, 2.04], "C4–Ir(s)": [2.19], "C6–Ir(s)": [2.08, 2.21], "C7–Ir(s)": [2.04, 2.16], "C8–Ir(s)": [2.18], "C10–Ir(s)": [2.18]}, "own_bonds_Å": {"C1–C2": 1.42, "C2–C4": 1.45, "C4–C6": 1.44, "C6–C7": 1.46, "C7–C8": 1.44, "C8–C10": 1.49}, "bader_charge_e": -0.75, "bader_charges_e": {"C1": -0.32, "C2": -0.07, "C4": -0.07, "C6": -0.19, "C7": -0.23, "C8": -0.06, "C10": -0.11}, "work_function_eV": {"clean": 5.81, "with_it": 4.86}, "d_band_centre_of_the_bonded_atoms_when_clean_eV": -2.02, "largest_move_of_a_slab_atom_Å": 0.26, "wavenumbers_cm-1": "141 181 215 289 337 353 387 419 430 472 498 520 536 636 681 723 773 844 866 930 991 1009 1042 1093 1130 1162 1227 1311 1340 1369 1378 2897 3007 3023 3060 3083", "poses_and_their_eV_above_it_on_the_structures_mesh": [["C to 2 Ir (×3); C to 1 Ir (×3)", 0.0], ["C to 2 Ir (×3); C to 1 Ir (×2)", 0.32], ["C to 4 Ir; C to 1 Ir (×3); C to 2 Ir", 0.88]], "structure_Å": "C1 0.00 0.00 1.29; C2 -1.16 0.19 2.08; H3 -1.57 -0.58 2.75; C4 -1.51 1.59 2.23; H5 -2.26 1.94 2.94; C6 -0.61 2.47 1.53; C7 -0.62 3.94 1.50; C8 0.36 4.80 2.09; H9 1.08 4.34 2.79; C10 0.30 6.28 2.07; H11 -0.71 6.68 2.31; H12 1.06 6.74 2.71; Ir(s) 0.85 -1.20 0.08; Ir(s) 0.77 1.58 0.26; Ir(s) -2.08 1.64 0.11; Ir(s) -1.99 4.37 0.06; Ir(s) 0.92 4.32 0.04; Ir(s) 0.79 7.01 0.07"}, "run_times": ["a search for a fragment's poses with the learned potential PET-MAD (92 atoms): 888 s on 16 vCPUs (AMD EPYC).", "relaxations with a learned potential, and not DFT (92 atoms): 28 s on one shared H100.", "rev-vdW-DF2 relaxation of a slab, 5 runs (80 to 92 atoms): 58 to 248 s each on 16 vCPUs (Intel Xeon).", "rev-vdW-DF2 single point on a slab, with a search for lower electronic states, 3 runs (80 to 92 atoms): 29 to 641 s each on 16 vCPUs (AMD EPYC).", "r²SCAN+rVV10 single point on a slab, with a search for lower electronic states, 2 runs (80 to 92 atoms): 193 to 631 s each on 16 vCPUs (AMD EPYC, Intel Xeon).", "optB88-vdW single point on a slab, with a search for lower electronic states, 2 runs (80 to 92 atoms): 49 to 66 s each on 16 vCPUs (AMD EPYC).", "RPBE single point on a slab, with a search for lower electronic states, 2 runs (80 to 92 atoms): 53 to 56 s each on 16 vCPUs (AMD EPYC).", "rev-vdW-DF2 force constants of an adsorbate by finite differences in the DFT code, 2 runs (92 atoms): 2,159 to 6,822 s each on 16 vCPUs (Intel Xeon)."]}